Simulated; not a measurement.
{"formula": "BaBePH", "space_group": "P3m1", "property": "effective masses", "method": {"name": "r²SCAN without spin–orbit coupling or phonons, as the bare bands' conductivity masses, averaged over each edge's carriers at 300 K", "program": "The DFT code and BoltzTraP2 26.3.1", "known_error": "In our tests against HSE06 with spin–orbit coupling, r²SCAN's mean masses were 8% off for the electrons of 12 semiconductors and 13% off for the holes of nine, which were mostly too light."}, "notes": ["A carrier's mass is the harmonic mean over directions.", "The distance to the next band is the least at one k-point, among the states within 0.1 eV of the edge.", "Coordinates of k are in the reciprocal axes of the conventional cell.", "The remaining notes are on the crystal's structure and ground state.", "The gap in r²SCAN is typically 20 to 30% too narrow, by our tests."], "values": {"electron_mass_mₑ": 0.73, "electron_masses_by_direction_mₑ": {"in the ab plane": 0.68, "along c": 0.87}, "electron_density_of_states_mass_mₑ": 2.2, "effective_density_of_conduction_states_at_300_K_per_cm3": 8e+19, "conduction_bottom_at": "M", "distance_to_the_next_conduction_band_eV": 2.22, "hole_mass_mₑ": 1.2, "hole_masses_by_direction_mₑ": {"in the ab plane": 1.0, "along c": 2.2}, "hole_density_of_states_mass_mₑ": 1.9, "effective_density_of_valence_states_at_300_K_per_cm3": 6.6e+19, "valence_top_at": "near k = (0.02, 0.01, 0.5)", "distance_to_the_next_valence_band_eV": 0.2}, "structure": {"cell": {"a": 4.021, "c": 4.975}, "sites": [["Ba", "1a", 0, 0, 0], ["Be", "1b", "1/3", "2/3", 0.4498], ["P", "1c", "2/3", "1/3", 0.5261], ["H", "1b", "1/3", "2/3", 0.1585]], "relaxed_in": "r²SCAN", "starting_structure": "a calculated one, made by putting other elements into a structure from the Materials Project or the Crystallography Open Database and relaxing it with the learned potential PET-OMat"}, "ground_state": {"method": "r²SCAN", "program": "dft", "energy_above_hull_meV_per_atom": 0, "magnetic_order": "none"}, "run_times": {"this_property": ["r²SCAN single point with band energies, 5 runs (4 atoms, 144 k-points): from 5 s (bands at 102 k-points) to 7 s (bands at 320 k-points) on 4 vCPUs (AMD EPYC), summing to 30 s.", "BoltzTraP2, band interpolation and Boltzmann transport (4 atoms, 4 bands, 584 irreducible k-points): 12 s on 4 vCPUs (Intel Xeon).", "Together these used 2.8 vCPU-minutes."]}}